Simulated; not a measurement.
{"formula": "SrAg2GeO4", "space_group": "I222", "property": "band gap", "method": {"name": "HSE06, without phonons or spin–orbit coupling, but for the values that name the coupling", "program": "dft", "known_error": "In our tests on 80 compounds of Cu or Ag, HSE06 missed the measured gap by 0.35 eV on average, and was usually too narrow."}, "notes": ["HSE06's band edges were sought on its k-mesh, at points where the ground state's bands lie at or near their edges, and where its own levels pointed to a narrower gap. So a place that symmetry doesn't fix is usually taken from those bands, and is only rough.", "Coordinates of k are in the reciprocal axes of the conventional cell."], "values": {"band_gap_eV": 1.1, "gap_type": "indirect", "valence_top_at": "zone-boundary point k = (0, 0, 1)", "conduction_bottom_at": "Γ", "least_direct_gap_eV": 2.31, "least_direct_gap_at": "near k = (0, 0, 0.13)", "band_gap_with_spin_orbit_eV": 1.1}, "structure": {"cell": {"a": 5.976, "b": 6.028, "c": 6.516}, "sites": [["Ag", "4i", 0, 0, 0.2768], ["Sr", "2b", 0.5, 0, 0], ["Ge", "2d", 0, 0.5, 0], ["O", "8k", 0.1687, 0.3333, 0.1612]], "relaxed_in": "r²SCAN", "starting_structure": "a calculated one from the Alexandria database"}, "ground_state": {"method": "r²SCAN", "program": "dft", "energy_above_hull_meV_per_atom": 81, "band_gap_eV": 0.15, "magnetic_order": "none"}, "notes_on_the_results": {"notes": ["Spin–orbit coupling doesn't change the gap in r²SCAN on this structure, and so is taken not to change HSE06's."]}, "run_times": {"this_property": ["HSE06 single point with band energies (8 atoms, 5×5×5 k-mesh, bands at 2 k-points): 22 s on 16 vCPUs (AMD EPYC).", "r²SCAN+SOC single point with band energies (8 atoms, 5×5×5 k-mesh, with a search for the band edges over many further k-points): 12 s on 16 vCPUs (AMD EPYC).", "Together these used 9.1 vCPU-minutes.", "Of these, the runs added for a study of the band edges with spin–orbit coupling (methods run: r²SCAN+SOC) used 3.2 vCPU-minutes.", "A calculation may also rest on runs that weren't added for it."]}}